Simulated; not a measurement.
{"formula": "NiTiTe2", "space_group": "Cmce", "property": "electric field gradients and quadrupole couplings", "method": {"name": "r²SCAN+rVV10", "program": "our DFT code", "known_error": "In our tests on 74 crystals, 83 quadrupole couplings of various elements lay typically 10% from the measured ones, and within 25% four times in five, though small ones can be far off."}, "notes": ["The gradients are for atoms at rest. Vzz is the tensor's principal value of largest size. A coupling is the size of eQVzz/h, for the isotope's tabulated quadrupole moment Q (Stone, IAEA, INDC(NDS)-0833, 2021). A site's number counts its element's sites in the structure's order.", "Spin–orbit coupling is left out, which can move the gradients at and beside Te. In our tests it moved some heavy elements' by next to nothing, and Bi's in Bi₂Se₃ by over half.", "The gradient at Ni is less sure than the known error says. In our repeats of gradients over 0.3 × 10²¹ V/m² that passed our other checks, our DFT code's and VASP's sizes differed by over a quarter at 17 of 48 sites of Ni and 12 of 44 of Ir, against 4% of all others."], "caution": "Some of these results are doubtful; see the notes after them.", "values": {"sites": {"Ni": {"Vzz_1e21_V_per_m2": -1.4, "asymmetry": 0.78, "isotope": "61Ni", "quadrupole_coupling_size_MHz": 5.48, "highest_NQR_line_MHz": 3.0}, "Ti": {"Vzz_1e21_V_per_m2": 4.0, "asymmetry": 0.22, "Vzz_axis": "at 88° to its shortest bond (to Ni)", "isotope": "49Ti", "quadrupole_coupling_size_MHz": 23.9, "highest_NQR_line_MHz": 5.09}, "Te1": {"Vzz_1e21_V_per_m2": 13.8, "asymmetry": 0.11}, "Te2": {"Vzz_1e21_V_per_m2": 18.6, "asymmetry": 0.89}}}, "structure": {"cell": {"a": 7.827, "b": 14.543, "c": 6.373}, "sites": [["Ni", "8f", 0, 0.0596, 0.1387], ["Ti", "8d", 0.2851, 0, 0], ["Te", "8e", 0.25, 0.157, 0.25], ["Te", "8f", 0, 0.1067, 0.7478]], "relaxed_in": "r²SCAN+rVV10", "starting_structure": "a calculated one from the Alexandria database"}, "ground_state": {"method": "r²SCAN+rVV10", "program": "our DFT code", "energy_above_hull_meV_per_atom": 0, "magnetic_order": "none"}, "notes_on_the_results": {"notes": ["At Ni, Te1 and Te2, a coarser mesh of k-points may change the gradient by up to a quarter, or by 0.04 × 10²¹ V/m² where it is small.", "Where the asymmetry is near 1, Vzz's sign and axis say little."]}, "run_times": {"this_property": ["Our DFT code, r²SCAN+rVV10 single point with electric field gradients, 2 runs (16 atoms): 31 s (240 k-points) and 48 s (504 k-points) on 16 vCPUs (Intel Xeon)."]}}